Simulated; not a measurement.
{"formula": "SrMnO3", "space_group": "Pm-3m", "property": "Bader charges", "method": {"name": "r²SCAN+U (U = 1.7 eV on Mn), with Bader's analysis of the density", "program": "our DFT code", "known_error": "In our tests on over 100 crystals, our DFT code's and VASP's mean charges of an element differed by 0.01 e in the median, and by about 0.3 e at most, in perchlorates, where our DFT code's match a calculation with all the electrons."}, "notes": ["A Bader charge is not an oxidation state: in a salt it's usually smaller, and in an alloy it also counts how the atoms share the space.", "Our own script averages the atoms' charges, and gives any maximum of the density on a bond between two like atoms of a non-metal or metalloid to those atoms.", "The remaining notes are on the crystal's structure and ground state.", "In our tests on oxides, the gap in r²SCAN with a U missed measured ones by 0.5 eV on average, and was about as often too wide as too narrow.", "r²SCAN+U can choose the wrong magnetic order, or give one to a crystal that really has none."], "structure": {"cell": {"a": 3.798}, "sites": [["Sr", "1a", 0, 0, 0], ["Mn", "1b", 0.5, 0.5, 0.5], ["O", "3c", 0, 0.5, 0.5]], "relaxed_in": "r²SCAN+U (U = 1.7 eV on Mn)", "starting_structure": "a calculated one from the Open Quantum Materials Database"}, "values": {"mean_charges_e": {"Sr": 1.62, "Mn": 2.03, "O": -1.22}, "mean_basin_volumes_Å3": {"Sr": 14.5, "Mn": 6.5, "O": 11.2}}, "ground_state": {"method": "r²SCAN+U", "program": "our DFT code", "energy_above_hull_meV_per_atom": 40, "magnetic_order": "antiferromagnetic"}, "notes_on_the_results": {"notes": ["The remaining notes are on the crystal's structure and ground state.", "The crystal's relaxation began in space group R-3c with 10 atoms in the primitive cell, and ended within 0.03 Å of the higher symmetry of space group Pm-3m.", "The crystal lies 40 meV per atom above another structure of this formula, one from the Materials Project in space group C222_1."]}, "run_times": {"this_property": ["Our DFT code, r²SCAN+U single point with Bader charges (10 atoms, 7×7×7 k-mesh, spin-polarised): 59 s on 4 vCPUs (Intel Xeon)."]}}